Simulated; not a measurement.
{"formula": "Ni2CuAgN", "space_group": "P4/mmm", "property": "relaxed structure and formation energy", "method": {"name": "r²SCAN", "program": "dft", "known_error": "On magnetic metals in our tests, it missed measured formation enthalpies by 0.08 eV per atom and volumes by 2% on average. Its competing phases and elements may have used any of our builds. Put on one zero, their energies agreed within 0.13 meV per atom in nine of ten, but about one magnetic run in fifty ended in another state."}, "notes": ["A learned potential took the relaxation's first steps, and DFT finished it. No distortion of lower symmetry was looked for, except any that an order of spins or orbitals brings, so the crystal may be unstable against one.", "The hull is built from a list of measured and predicted phases of these elements, in the same method. Most of those were relaxed by a learned potential and then loosely by DFT, which in a few left the potential's cell as it was.", "In our tests the cohesive energies of 22 transition metals missed by 0.4 eV per atom on average, and a compound carries its elements' errors in proportion.", "The states at the Fermi level are averaged over about 0.1 eV.", "Our list of phases has no other structure of this formula, so none was compared."], "caution": "Some of these results are doubtful; see the notes after them.", "values": {"formation_energy_eV_per_atom": 0.029, "energy_above_hull_meV_per_atom": 43, "cohesive_energy_eV_per_atom": 4.14, "band_gap_eV": 0.0, "states_at_fermi_level_per_eV_per_atom": 0.48, "unenhanced_sommerfeld_coefficient_mJ_per_K2_per_mol_of_atoms": 1.12, "density_g_per_cm3": 9.02, "volume_Å3_per_atom": 11.15, "magnetic_order": "ferromagnetic", "kind_of_order_is_decided_in_this_method": false, "net_moment_μB_per_formula_unit": 0.25, "dimensions_of_bonding": 3, "is_polar": false, "nearest_neighbours_Å": {"Ni–N": 1.88, "Cu–N": 1.97, "Cu–Ag": 2.66}, "neighbours": {"Ni": "2 N at 1.88 Å (180° apart), 4 Ni at 2.66 Å, 4 Cu at 2.72 Å and 4 Ag at 2.72 Å", "Cu": "2 N at 1.97 Å (180° apart), 4 Ag at 2.66 Å and 8 Ni at 2.72 Å", "Ag": "4 Cu at 2.66 Å and 8 Ni at 2.72 Å [cuboctahedron]", "N": "4 Ni at 1.88 Å and 2 Cu at 1.97 Å [NNi₄Cu₂ octahedron]"}, "shortest_distances_of_other_pairs_Å": {"Cu–Cu": 3.76, "Ag–Ag": 3.76}, "lowest_mixture_of_other_formulas": [{"formula": "Ni3CuN", "space_group": "Pm-3m", "share_of_atoms": 0.667, "formation_energy_eV_per_atom": -0.019, "structure_is_from": "the Materials Project"}, {"formula": "Ag", "share_of_atoms": 0.2}, {"formula": "N2", "space_group": "Pa-3", "share_of_atoms": 0.067, "formation_energy_eV_per_atom": -0.016, "structure_is_from": "the Materials Project"}, {"formula": "Cu", "share_of_atoms": 0.067}], "energy_above_that_mixture_meV_per_atom": 43}, "structure": {"cell": {"a": 3.758, "c": 3.947}, "sites": [["Ni", "2e", 0, 0.5, 0.5], ["Cu", "1a", 0, 0, 0], ["Ag", "1c", 0.5, 0.5, 0], ["N", "1b", 0, 0, 0.5]], "relaxed_in": "r²SCAN", "before_relaxation": {"source": "a calculated one from the Alexandria database", "space_group": "P4/mmm", "cell": {"a": 3.791, "c": 3.988}, "sites": [["Ni", "2e", 0, 0.5, 0.5], ["Cu", "1a", 0, 0, 0], ["Ag", "1c", 0.5, 0.5, 0], ["N", "1b", 0, 0, 0.5]]}}, "notes_on_the_results": {"notes": ["The formation energy is relative to ferromagnetic fcc Ni, fcc Cu, fcc Ag and N₂ molecules.", "The magnetic order is undecided, since the lowest states are too close to rank with confidence. DFT often gives a metal weak moments that the real one lacks, so this one's may not be real."]}, "run_times": {"relaxation_and_ground_state": ["The learned potential PET-OMat, first guess at the structure, which DFT may not use (5 atoms): 8 s on 4 vCPUs (AMD EPYC).", "r²SCAN single point, 12 runs: from 8 s (5 atoms, 150 k-points, spin-polarised) to 23 s (10 atoms, 300 k-points, spin-polarised, light settings) on 4 vCPUs (AMD EPYC), summing to 2.8 min.", "r²SCAN relaxation (5 atoms, 686 k-points, spin-polarised, 5 steps): 21 s on 4 vCPUs (AMD EPYC).", "r²SCAN single point with band energies (5 atoms, 1,568 k-points, bands at 343 k-points, spin-polarised): 9 s on 16 vCPUs (AMD EPYC).", "Together these used 16 vCPU-minutes."]}}